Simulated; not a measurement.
{"formula": "Ca4Au5Ge2", "space_group": "P2/m", "property": "electric field gradients and quadrupole couplings", "method": {"name": "r²SCAN", "program": "dft", "known_error": "These runs use's own PAW data, which differ from the ground state's."}, "notes": ["The gradients are for atoms at rest. Vzz is the tensor's principal value of largest size. A coupling is the size of eQVzz/h, for the isotope's tabulated quadrupole moment Q (Stone, IAEA, INDC(NDS)-0833, 2021). A site's number counts its element's sites in the structure's order.", "Spin–orbit coupling is left out, which can move the gradients at and beside Au. In our tests it moved some heavy elements' by next to nothing, and Bi's in Bi₂Se₃ by over half."], "caution": "Some of these results are doubtful; see the notes after them.", "values": {"sites": {"Ca1": {"Vzz_1e21_V_per_m2": -1.38, "asymmetry": 0.68, "isotope": "43Ca", "quadrupole_coupling_size_MHz": 1.36, "highest_NQR_line_MHz": 0.277}, "Ca2": {"Vzz_1e21_V_per_m2": 2.1, "asymmetry": 0.44, "isotope": "43Ca", "quadrupole_coupling_size_MHz": 2.08, "highest_NQR_line_MHz": 0.436}, "Au1": {"Vzz_1e21_V_per_m2": 39.7, "asymmetry": 0.63, "Vzz_axis": "along b", "isotope": "197Au", "quadrupole_coupling_size_MHz": 525, "highest_NQR_line_MHz": 279}, "Au2": {"Vzz_1e21_V_per_m2": 36.4, "asymmetry": 0.08, "Vzz_axis": "along b", "isotope": "197Au", "quadrupole_coupling_size_MHz": 481, "highest_NQR_line_MHz": 241}, "Au3": {"Vzz_1e21_V_per_m2": 36.5, "asymmetry": 0.73, "Vzz_axis": "along b", "isotope": "197Au", "quadrupole_coupling_size_MHz": 483, "highest_NQR_line_MHz": 262}, "Ge": {"Vzz_1e21_V_per_m2": -4.14, "asymmetry": 0.58, "isotope": "73Ge", "quadrupole_coupling_size_MHz": 19.6, "highest_NQR_line_MHz": 3.18}}}, "structure": {"cell": {"a": 7.045, "b": 4.158, "c": 8.493, "beta": 94.26}, "sites": [["Ca", "2m", 0.2488, 0, 0.5911], ["Ca", "2m", 0.2828, 0, 0.1229], ["Au", "1b", 0, 0.5, 0], ["Au", "2n", 0.0513, 0.5, 0.3345], ["Au", "2n", 0.3454, 0.5, 0.8602], ["Ge", "2n", 0.4248, 0.5, 0.3658]], "relaxed_in": "r²SCAN", "starting_structure": "a calculated one from the Alexandria database"}, "ground_state": {"method": "r²SCAN", "program": "dft", "energy_above_hull_meV_per_atom": 91, "magnetic_order": "none"}, "notes_on_the_results": {"notes": ["By Löwdin's projections in the DFT code, Au1's d orbitals hold 9.69 electrons, and dxy + dx²−y² − (dxz + dyz)/2 − dz² is −0.03, with z along the axis of Vzz; Au2's d orbitals hold 9.69 electrons, and dxy + dx²−y² − (dxz + dyz)/2 − dz² is −0.02, with z along the axis of Vzz; Au3's d orbitals hold 9.68 electrons, and dxy + dx²−y² − (dxz + dyz)/2 − dz² is −0.03, with z along the axis of Vzz. These counts move charge from anions to cations, so they compare only between sites with like neighbours, and to about 0.03 electron. A positive imbalance makes Vzz more positive, but uneven p orbitals, which aren't counted, often outweigh it.", "The gradient at Au1, Au2 and Au3 is less sure than the known error says. Those of linear gold(I) were 11 to 38% too small, and those of square-planar gold(III) up to 1.9 mm/s off, most of all where the measured one is near zero.", "At Ca1, Ca2 and Ge, a coarser mesh of k-points may change the gradient by up to a quarter, or by 0.04 × 10²¹ V/m² where it is small."]}, "run_times": {"this_property": ["r²SCAN single point with electric field gradients (11 atoms, 720 k-points): 3.3 min on 4 vCPUs (Intel Xeon).", "r²SCAN single point with electric field gradients on a coarser k-mesh as a check (11 atoms, 336 k-points): 51 s on 4 vCPUs (Intel Xeon).", "r²SCAN single point (11 atoms, 336 k-points): 28 s on 16 vCPUs (Intel Xeon).", "Together these used 24 vCPU-minutes."]}}